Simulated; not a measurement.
{"formula": "Tl3CrPu2Se6", "space_group": "C2/m", "property": "orbital make-up of the electronic states", "method": {"name": "r²SCAN+rVV10, with Löwdin's projections of the states", "program": "our DFT code", "known_error": "In our tests on 61 crystals, our DFT code and VASP agreed within 0.05 eV on a centre and 1 point on a share nine times in ten, but another choice of orbitals often changes a share by 10 to 60% of itself, and typically moves a centre by 0.1 eV, or by 0.3 for an early metal's d and 0.7 for a metal's p."}, "notes": ["Our DFT code projects the states on free atoms' orbitals, made orthogonal by Löwdin's method, and our own script averages over energy, so counts and shares are approximate.", "A shell's centre is the mean energy of the middle 80% of its filled states, over all its element's atoms, and its marks are the means around their 10% and 90% points. Its count includes its share of the bonds, so a formally empty shell has one too.", "Energies are from the valence-band top, and states are counted down to −12 eV, or −17 for Tl 6s, Tl 6p, Cr 3d, Pu 6d and Se 4p. A shell may have gaps between its marks, so its centre is a mean and needn't be a level. Weight in a distant band can pull a mark far out, and the centre too.", "In reality the 5f states of Pu are much changed by spin–orbit coupling and by correlation, which are left out, so their figures are only a rough guide.", "The shares of the highest filled and the lowest empty state are means over any states that are degenerate with them. Those within 0.3 eV can differ, since a flatter band nearby can outweigh that state.", "The rest of the states lies in shells that aren't named, such as most elements' outer s, or in no orbital, as between the atoms. Most metals' empty p shells aren't projected on, so their neighbours' counts and shares take in part of that weight.", "The d shell of Pu is wide enough to take in part of the neighbours' states, so its weight in the filled states can be too high.", "These states are calculated without spin–orbit coupling, which would split Se 4p and Tl 6p, and could mix or swap the make-up of the band edges.", "The remaining notes are on the crystal's structure and ground state.", "A partly filled 5f shell has several states in r²SCAN, and a calculation can end in one that is up to 0.1 eV per atom above the lowest, with another gap and another ranking of the magnetic orders.", "r²SCAN puts the filled 5f levels of plutonium too high and the empty ones too low, so the real gap may be much wider than r²SCAN's.", "With spin–orbit coupling a gap in r²SCAN+rVV10 is usually too narrow, so it needn't be nearer the real one than the gap without.", "r²SCAN+rVV10 can choose the wrong magnetic order, or give one to a crystal that really has none."], "caution": "The crystal's structure or ground state is in some doubt; see the notes after the results.", "values": {"filled_shells": {"Tl 6s": {"electrons_per_atom": 1.9, "centre_eV": -5.14, "lower_mark_eV": -6.7, "upper_mark_eV": -1.6}, "Tl 6p": {"electrons_per_atom": 0.9, "centre_eV": null, "lower_mark_eV": null, "upper_mark_eV": -1.8}, "Cr 3d": {"electrons_per_atom": 4.7, "centre_eV": -2.59, "lower_mark_eV": -4.1, "upper_mark_eV": -1.4}, "Pu 6d": {"electrons_per_atom": 2.0, "centre_eV": null, "lower_mark_eV": null, "upper_mark_eV": -1.7}, "Pu 5f": {"electrons_per_atom": 5.3, "centre_eV": -0.86, "lower_mark_eV": -2.0, "upper_mark_eV": -0.3}, "Se 4p": {"electrons_per_atom": 4.5, "centre_eV": -2.84, "lower_mark_eV": -4.7, "upper_mark_eV": -1.4}}, "shares_within_0.3_eV_of_the_valence_band_top_percent": {"Pu 5f": 82, "Se 4p": 12, "Pu 6d": 2, "Cr 3d": 1, "Tl 6p": 1, "Tl 6s": 1, "the rest": 1}, "shares_within_0.3_eV_of_the_conduction_band_bottom_percent": {"Pu 5f": 40, "Cr 3d": 24, "Se 4p": 15, "Tl 6p": 9, "Pu 6d": 6, "Tl 6s": 1, "the rest": 4}, "shares_of_the_highest_filled_state_percent": {"Se 4p": 49, "Pu 5f": 45, "Pu 6d": 2, "Tl 6s": 1, "Tl 6p": 1, "the rest": 2}, "shares_of_the_lowest_empty_state_percent": {"Pu 5f": 33, "Cr 3d": 31, "Tl 6p": 11, "Se 4p": 11, "Pu 6d": 10, "the rest": 4}, "other_spins_edge_below_the_valence_band_top_eV": 0.31, "other_spins_edge_above_the_conduction_band_bottom_eV": 1.0, "top_and_bottom_have_opposite_spins": false}, "structure": {"cell": {"a": 7.18, "b": 12.183, "c": 7.918, "beta": 107.07}, "sites": [["Tl", "2a", 0, 0, 0], ["Tl", "4g", 0, 0.3242, 0], ["Cr", "2d", 0, 0.5, 0.5], ["Pu", "4h", 0, 0.1663, 0.5], ["Se", "4i", 0.2653, 0, 0.7052], ["Se", "8j", 0.2165, 0.3483, 0.6964]], "relaxed_in": "r²SCAN+rVV10", "starting_structure": "a calculated one from the Alexandria database"}, "ground_state": {"method": "r²SCAN+rVV10", "program": "our DFT code", "energy_above_hull_meV_per_atom": 44, "magnetic_order": "ferromagnetic"}, "notes_on_the_results": {"notes": ["Part of Tl 6p lies far down, among the s bands, which pull its lower mark down to −13.0 eV, and can pull its centre too, which comes out at −4.74 eV, so neither is given as a value.", "Part of Pu 6d lies far down, among the s bands, which pull its lower mark down to −13.1 eV, and can pull its centre too, which comes out at −4.93 eV, so neither is given as a value.", "The remaining notes are on the crystal's structure and ground state.", "The ground state's moments on plutonium are the spins alone, without the orbital moments that spin–orbit coupling brings. The real moments on plutonium, and their order, may be quite different, or they may vanish."]}, "run_times": {"this_property": ["Our DFT code, r²SCAN+rVV10 single point with density of states (12 atoms, 100 k-points, 800-point k-mesh for the density of states, spin-polarised): 3.6 min on 16 vCPUs (Intel Xeon)."]}}